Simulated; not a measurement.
{"formula": "LaBi3Te6", "space_group": "P2_1/m", "property": "point defect", "of": {"defect": "Sn on Bi's site", "site": ["Bi", "2e", 0.6028, 0.25, 0.1483]}, "method": {"name": "HSE06 supercell at one k-point, with the atoms held where r²SCAN+rVV10 left them after a search in PBEsol, and corrected for its size", "program": "VASP 6.6.1, with our DFT code for the band gap and the permittivities, and pydefect 0.10.1 for the correction"}, "notes": ["Only the nearest neighbours are listed, so longer bonds may be left out.", "The remaining notes are on the crystal's structure and ground state.", "The ground state's band edges weren't searched for again with spin–orbit coupling, so its gap with that may be too wide. The ground state's two gaps alone don't show whether spin–orbit coupling has inverted the bands.", "Without spin–orbit coupling, the gap in r²SCAN+rVV10 of a compound of Pb, Bi or Po can be far wider than the real one, as it is in PbTe and Bi₂Te₃.", "With spin–orbit coupling a gap in r²SCAN+rVV10 is usually too narrow, unless the bands are inverted, so it needn't be nearer the real one than the gap without."], "caution": "Some of these results are doubtful; see the notes after them.", "structure": {"cell": {"a": 13.141, "b": 4.403, "c": 13.132, "beta": 110.34}, "sites": [["La", "2e", 0.1959, 0.25, 0.0437], ["Bi", "2e", 0.3423, 0.25, 0.4501], ["Bi", "2e", 0.6028, 0.25, 0.1483], ["Bi", "2e", 0.9598, 0.25, 0.6953], ["Te", "2e", 0.1217, 0.25, 0.4759], ["Te", "2e", 0.2342, 0.25, 0.8005], ["Te", "2e", 0.5626, 0.25, 0.3862], ["Te", "2e", 0.6011, 0.25, 0.9201], ["Te", "2e", 0.7577, 0.25, 0.7478], ["Te", "2e", 0.9721, 0.25, 0.1081]], "relaxed_in": "r²SCAN+rVV10", "starting_structure": "a calculated one from the Alexandria database"}, "values": {"host_band_gap_eV": 1.13, "stable_charges": [0, -1], "transition_levels": [{"charges": "0/-1", "above_valence_band_eV": null, "below_conduction_band_eV": null}]}, "ground_state": {"method": "r²SCAN+rVV10", "program": "our DFT code", "energy_above_hull_meV_per_atom": 27, "magnetic_order": "none"}, "notes_on_the_results": {"notes": ["Charges from +1 to −1 were calculated, in a supercell of 60 atoms whose images lie 13.1 Å apart. There, at one mean-value k-point, away from Γ, VASP relaxed ten defect structures with PBEsol, and then, with r²SCAN+rVV10, the best at each charge that the defect held. A relaxation stops, often at its first step in the second functional, once it is predicted to gain under 4 meV more in the first or 8 meV in the second, and that gain is counted. One that runs out of steps may have up to 50 meV left. The size correction (after Kumagai and Oba) uses a static permittivity of 25 to 43 by axis. Of three sites it is on the one that is lowest at a charge of −1, by 0.06 and 0.13 eV in PBEsol. Its other charges were started only there, and on another site its levels may differ.", "VASP then ran HSE06 on two of the defect's structures and on the perfect cell, with the atoms held. Those are the states that were stable in r²SCAN or might become so, and the hybrid hasn't tested any other charge. The valence-band top is the perfect cell's highest level, moved by r²SCAN's step from its k-point to the true top, and the gap of 1.1 eV is HSE06's by our DFT code. These values leave out spin–orbit coupling, which narrows the ground state's gap by 0.79 eV.", "A carrier is widely spread in the hybrid. In so small a cell its exchange with itself and the size correction then make its level too deep, so that isn't settled. In our tests such acceptors came out 0.15 to 0.35 eV deeper than measured.", "As the Fermi level rises through the gap, the defect's charge goes from 0 to −1. (0/−1) isn't settled, and came out 0.08 eV above the valence-band top and 1.05 eV below the conduction-band bottom. No positive state was found to be stable in the gap.", "Counting from the valence-band top, the study from r²SCAN+rVV10's energies, in the same gap, has (0/−1) shallow, under 0.01 eV from the valence-band top by a hydrogen-like model.", "At a charge of −1, it has 6 Te at 2.99 to 3.35 Å, where Bi had 6 Te at 2.98 to 3.34 Å. At a charge of 0, with one unpaired electron and 47% of the atoms' spin on one Sn and three Te, it has 6 Te at 2.98 to 3.34 Å, where Bi had 6 Te at 2.98 to 3.34 Å.", "At a charge of 0 a carrier has a wide orbital, which in so small a cell gains up to 0.06 eV too much by exchange with itself, so it may be bound that much less."], "on_the_method": {"known_error": "Twenty donors' levels were 0.13 eV from measured ones on average, but the eight deeper than 0.1 eV were 0.3 off and the worst 1.2."}}, "run_times": {"this_property": ["Our DFT code, r²SCAN single point (20 atoms, 18 k-points): 17 s on 4 vCPUs (AMD EPYC).", "Our DFT code, r²SCAN single point (20 atoms, 56 k-points): 16 s on 16 vCPUs (AMD EPYC).", "Our DFT code, r²SCAN single point with band energies, 4 runs (20 atoms): from 13 s (36 k-points, bands at 4 k-points) to 28 s (18 k-points, bands at 45 k-points) on 16 vCPUs (AMD EPYC), summing to 90 s.", "Our DFT code, HSE06 single point with band energies (20 atoms, 18 k-points, bands at 3 k-points): 6.2 min on 32 vCPUs (AMD EPYC).", "Our DFT code, r²SCAN DFPT Γ-point phonons, permittivity and Born charges with their ground state (20 atoms, 36 k-points, 256-point k-mesh for the field's response in a reduced basis): 54 min on 16 vCPUs (AMD EPYC).", "Our DFT code, r²SCAN DFPT permittivity and Born charges with their ground state (20 atoms, 140 k-points, further k-points of its own for the field's response): 6.6 min on 16 vCPUs (AMD EPYC).", "pydefect, finite-size charge corrections, 10 runs: 2 to 4 s each on 4 vCPUs (Intel Xeon), summing to 22 s.", "Its runs, timed or not, include those on the perfect crystal, and the semilocal search for the defect's structures."]}}